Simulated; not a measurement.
{"formula": "Y3P2S", "space_group": "P-3m1", "property": "Bader charges", "method": {"name": "r²SCAN, with Bader's analysis of the density", "program": "our DFT code", "known_error": "In our tests on over 100 crystals, our DFT code's and VASP's mean charges of an element differed by 0.01 e in the median, and by about 0.3 e at most, in perchlorates, where our DFT code's match a calculation with all the electrons."}, "notes": ["A Bader charge is not an oxidation state: in a salt it's usually smaller, and in an alloy it also counts how the atoms share the space.", "Our own script averages the atoms' charges, and gives any maximum of the density on a bond between two like atoms of a non-metal or metalloid to those atoms.", "Electrons between the atoms, as in an electride, count as an atom's unless the density has a maximum there."], "values": {"mean_charges_e": {"Y": 1.83, "P": -1.96, "S": -1.56}, "mean_basin_volumes_Å3": {"Y": 15.1, "P": 30.2, "S": 28.7}}, "structure": {"cell": {"a": 3.986, "c": 9.759}, "sites": [["Y", "1a", 0, 0, 0], ["Y", "2d", "1/3", "2/3", 0.3256], ["P", "2d", "1/3", "2/3", 0.8307], ["S", "1b", 0, 0, 0.5]], "relaxed_in": "r²SCAN", "starting_structure": "a calculated one from the Open Quantum Materials Database"}, "ground_state": {"method": "r²SCAN", "program": "our DFT code", "energy_above_hull_meV_per_atom": 11, "magnetic_order": "none"}, "notes_on_the_results": {"notes": ["The remaining notes are on the crystal's structure and ground state.", "The crystal lies 11 meV per atom above another structure of this formula, one from OQMD in space group Immm."]}, "run_times": {"this_property": ["Our DFT code, r²SCAN single point with Bader charges (6 atoms, 735 k-points): 11 s on 4 vCPUs (Intel Xeon)."]}}